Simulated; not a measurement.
{"formula": "TaVRh", "space_group": "P4mm", "property": "Bader charges", "method": {"name": "r²SCAN, with Bader's analysis of the density", "program": "our DFT code", "known_error": "In our tests on over 100 crystals, our DFT code's and VASP's mean charges of an element differed by 0.01 e in the median, and by about 0.3 e at most, in perchlorates, where our DFT code's match a calculation with all the electrons."}, "notes": ["Sites are numbered by element in the order of the structure's list, and are given only where an element's atoms differ by 0.05 e or more.", "A Bader charge is not an oxidation state: in a salt it's usually smaller, and in an alloy it also counts how the atoms share the space.", "Our own script averages the atoms' charges, and gives any maximum of the density on a bond between two like atoms of a non-metal or metalloid to those atoms.", "Electrons between the atoms, as in an electride, count as an atom's unless the density has a maximum there.", "The values leave out spin–orbit coupling."], "values": {"mean_charges_e": {"Ta": 0.74, "V": 0.43, "Rh": -1.16}, "charges_of_unlike_sites_e": {"Ta1": 1.07, "Ta2": 0.41, "V1": 0.55, "V2": 0.3}, "mean_basin_volumes_Å3": {"Ta": 15.2, "V": 11.5, "Rh": 18.1}}, "structure": {"cell": {"a": 2.946, "c": 10.306}, "sites": [["Ta", "1a", 0, 0, 0], ["Ta", "1a", 0, 0, 0.3562], ["V", "1a", 0, 0, 0.6636], ["V", "1b", 0.5, 0.5, 0.5207], ["Rh", "1b", 0.5, 0.5, 0.1886], ["Rh", "1b", 0.5, 0.5, 0.8121]], "relaxed_in": "r²SCAN", "starting_structure": "a calculated one from the Alexandria database"}, "ground_state": {"method": "r²SCAN", "program": "our DFT code", "energy_above_hull_meV_per_atom": 67, "magnetic_order": "none"}, "run_times": {"this_property": ["Our DFT code, r²SCAN single point with Bader charges (6 atoms, 972 k-points): 27 s on 4 vCPUs (AMD EPYC)."]}}